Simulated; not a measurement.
{"formula": "YFe5", "space_group": "F-43m", "property": "orbital make-up of the electronic states", "method": {"name": "r²SCAN, with Löwdin's projections of the states", "program": "our DFT code", "known_error": "In our tests on 61 crystals, our DFT code and VASP agreed within 0.05 eV on a centre and 1 point on a share nine times in ten, but another choice of orbitals often changes a share by 10 to 60% of itself, and typically moves a centre by 0.1 eV, or by 0.3 for an early metal's d and 0.7 for a metal's p."}, "notes": ["Our DFT code projects the states on free atoms' orbitals, made orthogonal by Löwdin's method, and our own script averages over energy, so counts and shares are approximate.", "A shell's centre is the mean energy of the middle 80% of its filled states, over all its element's atoms, and its marks are the means around their 10% and 90% points. Its count includes its share of the bonds, so a formally empty shell has one too.", "Energies are from the Fermi level, and states are counted down to −12 eV, or −17 for Y 4d. A shell may have gaps between its marks, so its centre is a mean and needn't be a level. Weight in a distant band can pull a mark far out, and the centre too.", "Densities of states are of both spins, and are converged to about 5%, except beside narrow peaks and in dips. Those at the Fermi level are averaged over about 0.1 eV, so beside a steep edge they take in its tail.", "The rest of the states lies in shells that aren't named, such as most elements' outer s, or in no orbital, as between the atoms. Most metals' empty p shells aren't projected on, so their neighbours' counts and shares take in part of that weight.", "The d shell of Y is wide enough to take in part of the neighbours' states, so its weight in the filled states and at the Fermi level can be too high.", "The remaining notes are on the crystal's structure and ground state.", "r²SCAN puts the magnetic metals Cr, Fe and Co too low in energy beside many of their compounds, so one that has been made can seem unstable, most of all where that element is among its competing phases.", "r²SCAN can give a metal moments that are too large, or that the real one lacks, and can choose the wrong order."], "caution": "The crystal's structure or ground state is in some doubt; see the notes after the results.", "structure": {"cell": {"a": 7.024}, "sites": [["Y", "4a", 0, 0, 0], ["Fe", "4c", 0.25, 0.25, 0.25], ["Fe", "16e", 0.6246, 0.6246, 0.6246]], "relaxed_in": "r²SCAN", "starting_structure": "a calculated one from the Alexandria database"}, "values": {"filled_shells": {"Y 4d": {"electrons_per_atom": 2.6, "centre_eV": -1.98, "lower_mark_eV": -4.3, "upper_mark_eV": -0.3}, "Fe 3d": {"electrons_per_atom": 6.7, "centre_eV": -2.14, "lower_mark_eV": -3.9, "upper_mark_eV": -0.4}}, "states_at_the_fermi_level_per_eV_per_atom": 1.13, "mean_states_per_eV_per_atom_in_ranges_from_the_fermi_level": {"−1.5 to 0 eV": 1.53, "−0.3 to 0 eV": 1.63, "0 to 0.3 eV": 0.39, "0 to 1.5 eV": 0.6}, "shares_at_the_fermi_level_percent": {"Fe 3d": 71, "Y 4d": 8, "the rest": 21}, "states_at_the_fermi_level_per_eV_per_atom_of_its_element": {"Y 4d": 0.51, "Fe 3d": 0.97}}, "ground_state": {"method": "r²SCAN", "program": "our DFT code", "energy_above_hull_meV_per_atom": 107, "magnetic_order": "ferromagnetic"}, "notes_on_the_results": {"notes": ["Within 1.5 eV of the Fermi level the density of states, per eV and atom and averaged over about 0.1 eV, is highest (2.27) at −0.55 eV. It stays above half of that from −0.78 to −0.03 eV. Within 1.5 eV of the Fermi level it is lowest (0.15) at +0.30 eV.", "The remaining notes are on the crystal's structure and ground state.", "Another structure of this formula, one from the Materials Project in space group P6/mmm, lies 86 meV per atom below the crystal."]}, "run_times": {"this_property": ["Our DFT code, r²SCAN single point with density of states (6 atoms, 9×9×9 k-mesh, 16×16×16 k-mesh for the density of states, spin-polarised): 89 s on 4 vCPUs (Intel Xeon)."]}}